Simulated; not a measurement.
{"formula": "BaFe12O19", "space_group": "P6_3/mmc", "property": "relaxed structure and ground state", "method": {"name": "r²SCAN", "program": "dft", "in_general": "The crystal is relaxed with density functional theory in a plane-wave PAW code, using r²SCAN, a meta-GGA functional, with spin. DFT starts from a learned potential's guess (PET-MAD or PET-OMat) where that lies near the starting structure, and from the starting structure too where the guess goes far. A few collinear magnetic orders are tried wherever a moment survives, and the relaxation keeps the starting symmetry unless such an order lowers it. All this is at 0 K, for perfectly ordered crystals, without zero-point energy, spin–orbit coupling, a Hubbard U or long-range dispersion forces."}, "values": {"volume_Å3_per_atom": 10.79, "density_g_per_cm3": 5.35, "formation_energy_eV_per_atom": -1.79, "cohesive_energy_eV_per_atom": 5.29, "band_gap_eV": 0.88, "least_direct_gap_eV": 1.28, "magnetic_order": "ferrimagnetic", "net_spin_moment_μB_per_formula_unit": 20.0, "largest_atomic_spin_moment_μB": 3.82}, "structure": {"cell": {"a": 5.873, "c": 23.12}, "sites": [["Ba", "2c", "1/3", "2/3", 0.25], ["Fe", "2a", 0, 0, 0], ["Fe", "2b", 0, 0, 0.25], ["Fe", "4f", "1/3", "2/3", 0.5268], ["Fe", "4f", "1/3", "2/3", 0.6903], ["Fe", "12k", 0.1688, 0.3376, 0.1082], ["O", "4e", 0, 0, 0.1514], ["O", "4f", "1/3", "2/3", 0.0549], ["O", "6h", 0.8181, 0.6362, 0.25], ["O", "12k", 0.1574, 0.3148, 0.5519], ["O", "12k", 0.4988, -0.0024, 0.1496]], "relaxed_in": "r²SCAN", "starting_structure": "a measured one from the Crystallography Open Database", "before_relaxation": {"space_group": "P6_3/mmc", "cell": {"a": 5.865, "c": 23.099}, "sites": [["Ba", "2c", "1/3", "2/3", 0.25], ["Fe", "2a", 0, 0, 0], ["Fe", "2b", 0, 0, 0.25], ["Fe", "4f", "1/3", "2/3", 0.528], ["Fe", "4f", "1/3", "2/3", 0.6897], ["Fe", "12k", 0.1666, 0.3332, 0.1083], ["O", "4e", 0, 0, 0.1519], ["O", "4f", "1/3", "2/3", 0.0555], ["O", "6h", 0.812, 0.624, 0.25], ["O", "12k", 0.159, 0.318, 0.5523], ["O", "12k", 0.5, 0, 0.1493]]}}, "measured": ["Measured at an unlisted temperature: a = 5.865 Å and c = 23.099 Å (Collomb et al., Journal of Magnetism and Magnetic Materials, 1986; COD 1008328). The relaxed volume is 0.4% larger. In the measured cell, the relaxed fractional coordinates put every atom within 0.07 Å of its measured place."], "notes_on_the_results": {"notes": ["Relaxed BaFe₁₂O₁₉: space group P6_3/mmc, 64 atoms in the primitive cell, 10.79 Å³ per atom, 5.35 g/cm³", "Neighbours: Ba has 12 O (6 at 2.87 and 6 at 2.94 Å) [BaO₁₂ anticuboctahedron]. Fe1, Fe4 and Fe5 have 6 O at 1.93 to 2.11 Å [FeO₆ octahedron, angles 80 to 99°]. Fe2 has 5 O (3 at 1.85 and 2 at 2.28 Å) [distorted FeO₅ trigonal bipyramid]. Fe3 has 4 O (3 at 1.88 and 1 at 1.89 Å) [FeO₄ tetrahedron]. O1 has 4 Fe (3 at 1.99 and 1 at 2.28 Å). O2 and O4 have 4 Fe at 1.88 to 2.11 Å. O3 has 3 Fe (1 at 1.85 and 2 at 2.07 Å) and 2 Ba at 2.94 Å. O5 has 3 Fe (2 at 1.93 and 1 at 1.95 Å) and 1 Ba at 2.87 Å. The shortest Fe–Fe distance is 2.76 Å and Ba–Fe 3.39 Å.", "Formation energy: −1.790 eV per atom, from bcc Ba (space group Im-3m), ferromagnetic bcc Fe (space group Im-3m) and O₂ molecules.", "Magnetism: ferrimagnetic, with a net moment of 20.00 μB per formula unit (μ₀M = 0.675 T). Spins are parallel out to 3.03 Å, and opposed in all of the Fe1–Fe3 pairs at 3.45 Å and in all of the Fe3–Fe5 pairs at 3.49 Å. The moments within atomic spheres, whose radii are about 0.4 of each atom's shortest bond and so grow with it, are Fe1 3.82, Fe2 3.55, Fe3 −3.55, Fe4 −3.68, Fe5 3.77, O1 0.42, O2 0.11, O3 0.05, O4 0.09, O5 0.20 μB.", "This is the lowest state found from 89 collinear starts. On the structure relaxed from parallel spins, rougher runs with fewer k-points give the states these energies in meV per Fe, by the share of pairs that are opposed: this order (none of Fe4–Fe4 at 2.78 Å, none of Fe5–Fe5 at 2.95 Å, all of Fe1–Fe3 at 3.49 Å, all of Fe4–Fe5 at 3.53 Å, all of Fe2–Fe4 at 3.70 Å and none of Fe5–Fe5 at 5.34 Å), −325; all of Fe4–Fe4 at 2.78 Å, none of Fe5–Fe5 at 2.95 Å, all of Fe1–Fe3 at 3.49 Å, all of Fe4–Fe5 at 3.53 Å, half of Fe2–Fe4 at 3.70 Å and none of Fe5–Fe5 at 5.34 Å, −303; none of Fe4–Fe4 at 2.78 Å, none of Fe5–Fe5 at 2.95 Å, all of Fe1–Fe3 at 3.49 Å, all of Fe4–Fe5 at 3.53 Å, none of Fe2–Fe4 at 3.70 Å and none of Fe5–Fe5 at 5.34 Å, −285; parallel, 0. With each relaxed and with the full k-points, this state lies 346 meV per Fe below parallel spins. The list leaves out further states, from −282 up.", "Band gap (r²SCAN): 0.88 eV, from the top of the valence bands at a point near k = (0.05, 0, 0) in the majority spin to the bottom of the conduction bands at Γ in the other. At their nearest, the two edges' k-points lie 0.06 Å⁻¹ apart. The least direct gap within one spin is 1.28 eV, at Γ. Here k is in the reciprocal axes of the conventional cell."]}, "run_times": {"this_calculation": ["The learned potential PET-OMat, first guess at the structure, which DFT may not use (64 atoms): 13 s on 4 vCPUs (Intel Xeon).", "r²SCAN single point, 93 runs: from 17 s (64 atoms, 50 k-points, light settings) to 3.2 min (64 atoms, 50 k-points, spin-polarised, light settings) on 16 vCPUs, summing to 93 min.", "r²SCAN relaxation, 3 runs (64 atoms, 50 k-points, spin-polarised): from 47 s (5 steps) to 3.4 min (8 steps) on 16 vCPUs, summing to 5.3 min.", "r²SCAN single point with band energies, 3 runs (64 atoms, 98 k-points, spin-polarised): from 37 s (bands at 3 k-points) to 1.8 min (bands at 46 k-points) on 16 vCPUs, summing to 3.5 min.", "Together these used 27 vCPU-hours."]}}